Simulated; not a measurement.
{"series": "Core levels after adsorption of the hydrides of group 15 on bare RuAl(110)", "what_changes": "the element", "about": "These values are gathered from the members' own records, and the series may have further members that aren't given here. A pair of members is compared in the methods that have both. The methods disagree on it if two put it in opposite orders, each by more than any stated margin, and it's otherwise too close to tell if one is within that margin. Signs are counted likewise. A percentage is null where the mean size is within the margin. Agreement between methods doesn't show that they're right.", "quantities": [{"quantity": "shift of the named atom's line from the free molecule's, in eV", "methods_and_checks": ["Plane-wave PAW DFT in VASP 6.6.1, as the difference of total energies with and without a core hole, corrected on a surface for the hole's periodic images. Each functional takes the same structure, which r²SCAN+rVV10 in our DFT code relaxed, mostly from a learned potential's proposal. Each element's binding energies are tied to one measured line, so the functionals' agreement on their size shows little, and it's their changes between members that test them. The runs have a frozen core, and on our test molecules r²SCAN's 2p shifts of Al, Si, P and S were on average 6 to 7% larger than all-electron PySCF's, by up to 0.6 eV, and some metals' were off by as large a share or more. A small shift whose initial- and final-state parts nearly cancel can be off by a larger one. A member with unlike atoms of an element gives the sort that its note names. Unless the quantity names an element, that atom can be of another element from one member to the next, as the one that binds comes first. Outside metals each face has its own zero, its vacuum level, so a change of binding energy between faces includes that of their potentials, and spectra wouldn't show it as it stands. Members can differ in their site and coverage, and their own records have the known errors."], "members": [{"member": "NH3", "note": "1s of N in NH3, bonded to 3 H, and to Ru of the surface; counted from free NH3's N bonded to 3 H; its sort is unchecked against measurements", "r²SCAN": -0.53, "RPBE": -0.74, "PBEsol": -0.52}, {"member": "PH3", "note": "2p3/2 of P in PH3, bonded to 3 H, and to Ru of the surface; counted from free PH3's P bonded to 3 H; its sort is unchecked against measurements", "r²SCAN": -1.71, "RPBE": -1.88, "PBEsol": -1.71}, {"member": "AsH3", "note": "3d5/2 of As in AsH3, bonded to 3 H, and to Ru of the surface; counted from free AsH3's As bonded to 3 H; its sort is unchecked against measurements", "r²SCAN": -1.78, "RPBE": -1.93, "PBEsol": -1.75}], "agreement": {"margin": 0.1, "all methods": {"on_each_member's_sign": {"agree": 3, "disagree": 0}, "on_each_pair's_order": {"agree": 2, "disagree": 0, "too_close_to_tell": 1}}, "RPBE against r²SCAN": {"on_each_member's_sign": {"agree": 3, "disagree": 0}, "on_each_pair's_order": {"agree": 2, "disagree": 0, "too_close_to_tell": 1}, "mean_difference": -0.177, "mean_absolute_difference_as_percent_of_the_mean_size": 13.2, "mean_absolute_difference_in_changes_between_members_as_percent_of_their_mean_size": 4.8}, "PBEsol against r²SCAN": {"on_each_member's_sign": {"agree": 3, "disagree": 0}, "on_each_pair's_order": {"agree": 2, "disagree": 0, "too_close_to_tell": 1}, "mean_difference": 0.0133, "mean_absolute_difference_as_percent_of_the_mean_size": 1.0, "mean_absolute_difference_in_changes_between_members_as_percent_of_their_mean_size": 2.4}}}, {"quantity": "shift from the substrate's own line, of a surface atom that the species has changed, in eV", "methods_and_checks": ["Plane-wave PAW DFT in VASP 6.6.1, as the difference of total energies with and without a core hole, corrected on a surface for the hole's periodic images. Each functional takes the same structure, which r²SCAN+rVV10 in our DFT code relaxed, mostly from a learned potential's proposal. Each element's binding energies are tied to one measured line, so the functionals' agreement on their size shows little, and it's their changes between members that test them. The runs have a frozen core, and on our test molecules r²SCAN's 2p shifts of Al, Si, P and S were on average 6 to 7% larger than all-electron PySCF's, by up to 0.6 eV, and some metals' were off by as large a share or more. A small shift whose initial- and final-state parts nearly cancel can be off by a larger one. A member with unlike atoms of an element gives the sort that its note names. Unless the quantity names an element, that atom can be of another element from one member to the next, as the one that binds comes first. Outside metals each face has its own zero, its vacuum level, so a change of binding energy between faces includes that of their potentials, and spectra wouldn't show it as it stands. Members can differ in their site and coverage, and their own records have the known errors."], "members": [{"member": "NH3", "note": "3d5/2 of surface Ru bonded to 6 Al and 4 Ru, and to N of the species; its sort is unchecked against measurements", "r²SCAN": 0.22, "RPBE": 0.2, "PBEsol": 0.21}, {"member": "PH3", "note": "3d5/2 of surface Ru bonded to 6 Al and 4 Ru, and to P of the species; its sort is unchecked against measurements", "r²SCAN": 0.28, "RPBE": 0.26, "PBEsol": 0.24}, {"member": "AsH3", "note": "3d5/2 of surface Ru bonded to 6 Al and 4 Ru, and to As of the species; its sort is unchecked against measurements", "r²SCAN": 0.22, "RPBE": 0.2, "PBEsol": 0.19}], "agreement": {"margin": 0.1, "all methods": {"on_each_member's_sign": {"agree": 3, "disagree": 0}, "on_each_pair's_order": {"agree": 0, "disagree": 0, "too_close_to_tell": 3}}, "RPBE against r²SCAN": {"on_each_member's_sign": {"agree": 3, "disagree": 0}, "on_each_pair's_order": {"agree": 0, "disagree": 0, "too_close_to_tell": 3}, "mean_difference": -0.02, "mean_absolute_difference_as_percent_of_the_mean_size": 8.3, "mean_absolute_difference_in_changes_between_members_as_percent_of_their_mean_size": null}, "PBEsol against r²SCAN": {"on_each_member's_sign": {"agree": 3, "disagree": 0}, "on_each_pair's_order": {"agree": 0, "disagree": 0, "too_close_to_tell": 3}, "mean_difference": -0.0267, "mean_absolute_difference_as_percent_of_the_mean_size": 11.1, "mean_absolute_difference_in_changes_between_members_as_percent_of_their_mean_size": null}}}]}